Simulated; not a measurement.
{"formula": "Ba8Sc", "space_group": "I4/mmm", "property": "relaxed structure and formation energy", "method": {"name": "r²SCAN", "program": "dft", "known_error": "On alloys and other crystals with few anions or none in our tests, it missed measured formation enthalpies by 0.05 eV per atom and volumes by 1.5% on average. Its competing phases and elements may have used any of our builds. Put on one zero, their energies agreed within 0.13 meV per atom in nine of ten, but about one magnetic run in fifty ended in another state."}, "notes": ["DFT took every step of the relaxation. No distortion of lower symmetry was looked for, except any that an order of spins or orbitals brings, so the crystal may be unstable against one.", "The hull is built from a list of measured and predicted phases of these elements, in the same method. Most of those were relaxed by a learned potential and then loosely by DFT, which in a few left the potential's cell as it was.", "In our tests the cohesive energies of 22 transition metals missed by 0.4 eV per atom on average, and a compound carries its elements' errors in proportion.", "The states at the Fermi level are averaged over about 0.1 eV.", "A label such as Ba1 counts that element's sites, in the structure's order.", "Our list of phases has no other structure of this formula, so none was compared.", "A non-collinear magnetic order, of which none was calculated, may be lower.", "r²SCAN can give a metal moments that are too large, or that the real one lacks, and can choose the wrong order."], "caution": "Some of these results are doubtful; see the notes after them.", "structure": {"cell": {"a": 14.971, "c": 4.782}, "sites": [["Ba", "8h", 0.3468, 0.3468, 0], ["Ba", "8i", 0.3295, 0, 0], ["Sc", "2a", 0, 0, 0]], "relaxed_in": "r²SCAN", "before_relaxation": {"source": "a guess, made by putting other elements into a known structure and scaling its cell", "space_group": "I4/mmm", "cell": {"a": 12.833, "c": 6.031}, "sites": [["Ba", "8h", 0.34, 0.34, 0], ["Ba", "8i", 0.3264, 0, 0], ["Sc", "2a", 0, 0, 0]]}}, "values": {"formation_energy_eV_per_atom": 0.125, "energy_above_hull_meV_per_atom": 125, "cohesive_energy_eV_per_atom": 2.13, "band_gap_eV": 0.0, "states_at_fermi_level_per_eV_per_atom": 1.01, "unenhanced_sommerfeld_coefficient_mJ_per_K2_per_mol_of_atoms": 2.39, "density_g_per_cm3": 3.54, "volume_Å3_per_atom": 59.55, "magnetic_order": "antiferromagnetic", "kind_of_order_is_decided_in_this_method": false, "net_moment_μB_per_formula_unit": 0.0, "dimensions_of_bonding": 3, "is_polar": false, "nearest_neighbours_Å": {"Ba–Sc": 4.03, "Ba–Ba": 4.24}, "neighbours": {"Ba1": "2 Sc at 4.03 Å and 10 Ba at 4.24 to 4.78 Å", "Ba2": "10 Ba (4 at 4.24, 4 at 4.33 and 2 at 4.78 Å)", "Sc": "8 Ba at 4.03 Å [cube]"}, "lowest_mixture_of_other_formulas": [{"formula": "Ba", "share_of_atoms": 0.889}, {"formula": "Sc", "share_of_atoms": 0.111}], "energy_above_that_mixture_meV_per_atom": 125, "lower_form_from_a_second_start": {"space_group": "C2/m", "cell": {"a": 15.956, "b": 13.402, "c": 10.388, "beta": 104.1}, "sites": [["Ba", "4i", 0.1358, 0, 0.0325], ["Ba", "4i", 0.2034, 0, 0.6419], ["Ba", "8j", 0.0309, 0.1732, 0.3033], ["Ba", "8j", 0.1347, 0.345, 0.0295], ["Ba", "8j", 0.1752, 0.3456, 0.6261], ["Sc", "4i", 0.4653, 0, 0.6879]]}}, "notes_on_the_results": {"notes": ["A second start reached a lower form with another magnetic state, so the kind of order isn't decided.", "The crystal's relaxation moved far from the starting structure.", "Started from a learned potential's guess instead, DFT relaxes the crystal into another form, with space group C2/m and 59.85 Å³ per atom, which is 35 meV per atom lower, and which the energy above the hull doesn't count. That form is ferrimagnetic, with moments of up to 0.64 μB within atomic spheres.", "Neighbours in that form: Ba1 has 12 Ba at 4.22 to 4.62 Å [anticuboctahedron]. Ba2 has 1 Sc at 4.09 Å and 11 Ba at 4.28 to 4.65 Å [anticuboctahedron]. Ba3 has 11 Ba at 4.23 to 4.64 Å and 1 Sc at 4.38 Å [anticuboctahedron]. Ba4 has 10 Ba at 4.16 to 4.82 Å and 2 Sc at 4.22 and 4.42 Å [anticuboctahedron]. Ba5 has 2 Sc at 4.05 and 4.12 Å and 10 Ba at 4.14 to 4.82 Å [anticuboctahedron]. Sc has 11 Ba at 4.05 to 4.42 Å and 1 Sc at 4.31 Å [anticuboctahedron].", "The other values and the later notes are of the crystal, and not of that form.", "The formation energy is relative to bcc Ba and hcp Sc (ferromagnetic in r²SCAN, unlike the real metal; the moments lower that metal by about 40 meV per Sc atom)."]}, "run_times": {"relaxation_and_ground_state": ["The learned potential PET-MAD, first guess at the structure, which DFT may not use (9 atoms): 15 s on 4 vCPUs (AMD EPYC).", "r²SCAN single point, 20 runs: from 12 s (9 atoms, 81 k-points, light settings) to 89 s (9 atoms, 80 k-points, spin-polarised, light settings) on 4 vCPUs (AMD EPYC), summing to 17 min.", "r²SCAN single point, 26 runs (spin-polarised, light settings): from 16 s (18 atoms, 40 k-points) to 7.5 min (36 atoms, 48 k-points) on 16 vCPUs (AMD EPYC), summing to 45 min.", "r²SCAN relaxation, 31 runs (spin-polarised): from 18 s (9 atoms, 45 k-points, 4 steps) to 24 min (36 atoms, 24 k-points, 18 steps) on 16 vCPUs (AMD EPYC), summing to 2.4 h.", "r²SCAN single point with band energies (18 atoms, 108 k-points, bands at 45 k-points, spin-polarised): 1.7 min on 16 vCPUs (AMD EPYC).", "Together these used 52 vCPU-hours."]}}